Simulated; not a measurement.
{"material": "amorphous Si₀.₉Ba₀.₁O₁.₉ on GaN", "family": "amorphous insulators on GaN and silicon carbide", "design": {"channel": "GaN", "host": "Si", "guest": "Ba", "share": 0.1, "nitrogen": 0}, "what": "one cell of amorphous Si₀.₉Ba₀.₁O₁.₉", "formula": "Ba4O74Si35", "method": "Quenched from the melt with the learned potential PET-MAD, which also gave the vibrations, and relaxed with its cell in r²SCAN (our DFT code). The gap with vibrations is from one snapshot, so its difference from the gap at rest is noisy. A gap is at Γ. It passes over one filled level for every 20 anions, and up to as many empty ones that are spread over fewer than ten atoms. The optical permittivity is from r²SCAN in VASP.", "check_against_measurements": {"summary": "Barriers for holes were compared with 18 photoemission values from three groups, mostly of simple oxides on GaN. A change of insulator within one group's values was 0.63 eV off, against 1.03 eV for predicting no change, but among the metal oxides alone it was hardly better than predicting no change. Barriers for electrons failed the same check (1.6 eV off, no better than no change), and oxynitrides, the interface's own dipole and the other properties are unchecked.", "properties": {"barrier for holes": {"bar": "missed, with an error in a change of 0.63 eV, where 0.5 was allowed and predicting no change gives 1.03", "least_change_taken_as_resolved": "0.65 eV"}}, "failed": {"barrier for electrons": "an error in a change of 1.63 eV, against a bar of 0.50 and 1.60 for predicting no change"}}, "known_limit": "Against 12 measured cases on GaN and SiC, ten of this method's conduction edges were within about 0.8 eV, as often high as low. MgO's was about 3 eV too low, and that of an oxide of Al and Ti 1.5 eV too high. So a change in the barrier for electrons between insulators was no better than predicting none.", "caveats": ["By our own rule, a cell is partly crystallised if its cations' strongest Bragg peak is over half a perfect crystal's. Glassy ones have 0.15 to 0.4 of it, and some lie between.", "The hybrid's gaps of these glasses can miss those of real films by about 2 eV either way. Silica's is 9.9 eV against a measured 8.9 (Afanas'ev and Stesmans, 2000), and MgO's barriers on GaN are 2.3 eV for holes and 0.1 for electrons, against a measured 1.2 and 2.8 (Supardan and colleagues, 2019)."], "quench_ps": 13.8, "partly_crystallised": false, "density_g_cm3": 2.753, "optical_permittivity_zz": 2.337, "gap_ev": {"r2scan": 4.79, "hse06": 5.92, "dielectric_dependent_pbe0": 8.483, "dielectric_dependent_pbe0_with_vibrations": 8.275}, "cations": {"Ba": {"anions_around": 6.0, "median_bond_angstrom": 2.876}, "Si": {"anions_around": 4.029, "median_bond_angstrom": 1.624}}, "largest_force_left_ev_angstrom": 0.05, "structure_from_learned_potential": {"lattice_angstrom": [[11.834, 0.0, 0.0], [0.0, 11.834, 0.0], [0.0, 0.0, 11.834]], "sites_fractional": [["Si", 0.8752, 0.4375, 0.035], ["Si", 0.9307, 0.779, 0.1124], ["Si", 0.1248, 0.9353, 0.7471], ["Ba", 0.5073, 0.425, 0.4129], ["Si", 0.1321, 0.7889, 0.5349], ["O", 0.5414, 0.1699, 0.2495], ["O", 0.9769, 0.9056, 0.0777], ["O", 0.9665, 0.3207, 0.3949], ["Si", 0.324, 0.2886, 0.7615], ["O", 0.6612, 0.9097, 0.826], ["O", 0.0131, 0.4593, 0.0321], ["O", 0.7447, 0.0455, 0.4703], ["Si", 0.7317, 0.4466, 0.842], ["O", 0.4809, 0.9897, 0.3691], ["O", 0.0061, 0.1306, 0.1066], ["O", 0.87, 0.9563, 0.8772], ["O", 0.4221, 0.638, 0.9809], ["O", 0.4338, 0.5967, 0.7016], ["O", 0.5976, 0.1432, 0.6206], ["Ba", 0.1157, 0.24, 0.9743], ["O", 0.0725, 0.8614, 0.4377], ["Si", 0.2929, 0.7191, 0.3611], ["Ba", 0.4535, 0.3429, 0.0347], ["Si", 0.0548, 0.0081, 0.1181], ["O", 0.9165, 0.7476, 0.9696], ["O", 0.3802, 0.0597, 0.6156], ["Si", 0.2472, 0.2509, 0.2614], ["O", 0.1313, 0.4969, 0.2186], ["O", 0.2012, 0.252, 0.7056], ["Si", 0.311, 0.55, 0.7378], ["O", 0.3308, 0.1486, 0.2994], ["Si", 0.1021, 0.5472, 0.5706], ["Si", 0.0922, 0.1849, 0.6563], ["O", 0.4186, 0.7733, 0.3584], ["O", 0.0075, 0.469, 0.6291], ["O", 0.6689, 0.3351, 0.8987], ["O", 0.9339, 0.1038, 0.3686], ["Si", 0.0892, 0.5562, 0.1017], ["O", 0.8622, 0.3029, 0.9945], ["Si", 0.5721, 0.5861, 0.6775], ["O", 0.7236, 0.6291, 0.2754], ["Si", 0.2869, 0.6696, 0.9602], ["O", 0.0357, 0.848, 0.801], ["Si", 0.9155, 0.372, 0.6611], ["Si", 0.7966, 0.1096, 0.3649], ["O", 0.775, 0.0411, 0.6894], ["O", 0.1954, 0.769, 0.2808], ["O", 0.1603, 0.0056, 0.0237], ["O", 0.6404, 0.6988, 0.9066], ["Si", 0.4633, 0.1607, 0.5963], ["Si", 0.4747, 0.9457, 0.0608], ["O", 0.0105, 0.6602, 0.1223], ["O", 0.0611, 0.6785, 0.5738], ["O", 0.7965, 0.5086, 0.9469], ["O", 0.6748, 0.2196, 0.0849], ["O", 0.2725, 0.3683, 0.3383], ["Si", 0.4546, 0.1225, 0.3467], ["O", 0.421, 0.276, 0.6632], ["O", 0.5829, 0.0243, 0.0865], ["O", 0.8358, 0.4101, 0.7629], ["O", 0.2633, 0.8011, 0.9903], ["O", 0.6211, 0.8322, 0.2807], ["O", 0.8285, 0.4611, 0.1595], ["O", 0.2619, 0.6426, 0.8277], ["O", 0.1102, 0.9691, 0.2402], ["O", 0.3718, 0.005, 0.9953], ["O", 0.7805, 0.4554, 0.373], ["O", 0.6063, 0.9207, 0.5868], ["Si", 0.2573, 0.9365, 0.961], ["Si", 0.0299, 0.1982, 0.3959], ["Si", 0.6771, 0.032, 0.5902], ["O", 0.0875, 0.1757, 0.5199], ["O", 0.5044, 0.8427, 0.9791], ["O", 0.8206, 0.7648, 0.7775], ["O", 0.6086, 0.441, 0.2225], ["O", 0.2376, 0.9449, 0.8254], ["O", 0.0811, 0.0622, 0.7182], ["Si", 0.6405, 0.1171, 0.1695], ["Si", 0.5396, 0.713, 0.9962], ["Si", 0.6859, 0.7366, 0.203], ["Si", 0.9136, 0.8266, 0.8621], ["O", 0.429, 0.8965, 0.1795], ["O", 0.6134, 0.718, 0.6973], ["O", 0.1245, 0.2081, 0.3007], ["O", 0.5915, 0.5376, 0.557], ["O", 0.2553, 0.7418, 0.4915], ["O", 0.3056, 0.5831, 0.3391], ["O", 0.9843, 0.2595, 0.7002], ["O", 0.3202, 0.426, 0.793], ["O", 0.2068, 0.5852, 0.0332], ["O", 0.2235, 0.5397, 0.6337], ["Si", 0.7287, 0.4941, 0.25], ["Si", 0.7592, 0.0097, 0.8208], ["Ba", 0.4224, 0.8589, 0.6362], ["Si", 0.8348, 0.344, 0.4241], ["O", 0.8287, 0.3468, 0.56], ["O", 0.1694, 0.8734, 0.6341], ["O", 0.2656, 0.2833, 0.1325], ["O", 0.791, 0.7842, 0.1346], ["O", 0.6317, 0.5113, 0.7789], ["O", 0.9647, 0.7992, 0.2557], ["Si", 0.4921, 0.8721, 0.2982], ["Si", 0.6858, 0.775, 0.7998], ["O", 0.3418, 0.2347, 0.8825], ["O", 0.4693, 0.1997, 0.4587], ["Si", 0.08, 0.8499, 0.3002], ["O", 0.7382, 0.124, 0.8953], ["Si", 0.7423, 0.2385, 0.9665], ["Si", 0.2036, 0.4881, 0.3329], ["O", 0.7429, 0.0679, 0.2444], ["O", 0.7585, 0.2419, 0.3747], ["O", 0.1234, 0.5075, 0.4414], ["O", 0.5853, 0.6883, 0.1205]]}, "structure_after_r2scan": {"lattice_angstrom": [[11.461, -0.02, -0.161], [-0.02, 11.886, -0.128], [-0.161, -0.128, 12.03]], "sites_fractional": [["Si", 0.8726, 0.4213, 0.0406], ["Si", 0.9361, 0.7781, 0.1106], ["Si", 0.1275, 0.9442, 0.7362], ["Ba", 0.5116, 0.4191, 0.4113], ["Si", 0.143, 0.7951, 0.526], ["O", 0.5367, 0.184, 0.2501], ["O", 0.9307, 0.9226, 0.1147], ["O", 0.9586, 0.324, 0.4095], ["Si", 0.3349, 0.2907, 0.7613], ["O", 0.6601, 0.9031, 0.8251], ["O", 0.0152, 0.4366, 0.0408], ["O", 0.7535, 0.0345, 0.4688], ["Si", 0.7327, 0.4407, 0.8435], ["O", 0.4963, 0.9967, 0.3589], ["O", 0.0091, 0.1386, 0.1131], ["O", 0.8744, 0.9605, 0.8836], ["O", 0.4085, 0.6377, 0.9825], ["O", 0.4344, 0.6144, 0.7231], ["O", 0.6075, 0.1337, 0.6165], ["Ba", 0.1164, 0.228, 0.9692], ["O", 0.0873, 0.8632, 0.424], ["Si", 0.3183, 0.7222, 0.3682], ["Ba", 0.4504, 0.3608, 0.04], ["Si", 0.0362, 0.0103, 0.1206], ["O", 0.9824, 0.7805, 0.9772], ["O", 0.3812, 0.059, 0.6134], ["Si", 0.2456, 0.2551, 0.2584], ["O", 0.1289, 0.5109, 0.2239], ["O", 0.2078, 0.2594, 0.7005], ["Si", 0.3111, 0.5522, 0.7427], ["O", 0.3251, 0.1497, 0.3008], ["Si", 0.1056, 0.5538, 0.5663], ["Si", 0.0968, 0.1918, 0.6483], ["O", 0.4487, 0.773, 0.3699], ["O", 0.0064, 0.4818, 0.6262], ["O", 0.6629, 0.3288, 0.8892], ["O", 0.934, 0.1086, 0.3645], ["Si", 0.0749, 0.5499, 0.1041], ["O", 0.8577, 0.29, 0.9908], ["Si", 0.5701, 0.5873, 0.6844], ["O", 0.7296, 0.6221, 0.2638], ["Si", 0.2686, 0.6655, 0.9603], ["O", 0.0315, 0.8575, 0.7781], ["Si", 0.9146, 0.3838, 0.6592], ["Si", 0.7928, 0.1088, 0.3681], ["O", 0.7821, 0.0243, 0.6891], ["O", 0.2318, 0.7821, 0.2811], ["O", 0.1178, 0.9864, 0.006], ["O", 0.6279, 0.6981, 0.9105], ["Si", 0.4689, 0.1577, 0.595], ["Si", 0.4584, 0.942, 0.0713], ["O", 0.9676, 0.6323, 0.1051], ["O", 0.0687, 0.6863, 0.5627], ["O", 0.7926, 0.4974, 0.9564], ["O", 0.6637, 0.2173, 0.0766], ["O", 0.2792, 0.3748, 0.3311], ["Si", 0.4555, 0.1265, 0.3452], ["O", 0.4341, 0.2719, 0.6671], ["O", 0.5662, 0.0271, 0.0936], ["O", 0.8455, 0.4132, 0.7703], ["O", 0.2454, 0.7968, 0.986], ["O", 0.642, 0.8332, 0.2756], ["O", 0.8235, 0.4357, 0.1634], ["O", 0.2423, 0.6322, 0.8307], ["O", 0.1219, 0.9705, 0.2276], ["O", 0.3428, 0.9997, 0.0199], ["O", 0.7611, 0.4483, 0.3694], ["O", 0.6076, 0.9115, 0.576], ["Si", 0.234, 0.9302, 0.9616], ["Si", 0.0292, 0.2055, 0.3968], ["Si", 0.6837, 0.0206, 0.5848], ["O", 0.0964, 0.1774, 0.5144], ["O", 0.4901, 0.846, 0.9806], ["O", 0.8289, 0.7544, 0.8132], ["O", 0.5946, 0.4425, 0.21], ["O", 0.2363, 0.948, 0.827], ["O", 0.0846, 0.0713, 0.7107], ["Si", 0.6311, 0.1242, 0.1687], ["Si", 0.5265, 0.7162, 0.9983], ["Si", 0.6905, 0.7306, 0.1957], ["Si", 0.9314, 0.8363, 0.8679], ["O", 0.4323, 0.8817, 0.1864], ["O", 0.6298, 0.7128, 0.7008], ["O", 0.1184, 0.2248, 0.3008], ["O", 0.5695, 0.5385, 0.5636], ["O", 0.2723, 0.7475, 0.4933], ["O", 0.3173, 0.5862, 0.3448], ["O", 0.984, 0.2673, 0.6824], ["O", 0.3335, 0.4285, 0.7894], ["O", 0.191, 0.586, 0.0363], ["O", 0.2302, 0.5429, 0.6314], ["Si", 0.7222, 0.4868, 0.243], ["Si", 0.7593, 0.004, 0.8186], ["Ba", 0.4302, 0.8634, 0.6598], ["Si", 0.8225, 0.3465, 0.4321], ["O", 0.8137, 0.3693, 0.564], ["O", 0.1761, 0.883, 0.6258], ["O", 0.2639, 0.2815, 0.1315], ["O", 0.7925, 0.766, 0.1168], ["O", 0.6339, 0.509, 0.779], ["O", 0.0074, 0.777, 0.2351], ["Si", 0.51, 0.8721, 0.3009], ["Si", 0.689, 0.7681, 0.8125], ["O", 0.3475, 0.2385, 0.8808], ["O", 0.471, 0.198, 0.4608], ["Si", 0.1087, 0.8526, 0.2899], ["O", 0.7258, 0.1178, 0.8873], ["Si", 0.7315, 0.2315, 0.9599], ["Si", 0.2087, 0.4944, 0.3335], ["O", 0.736, 0.0763, 0.2453], ["O", 0.7473, 0.2366, 0.3939], ["O", 0.1282, 0.5081, 0.4409], ["O", 0.576, 0.6909, 0.1204]]}, "run_times": ["r²SCAN and HSE06 on the channel's crystal in our DFT code (4 atoms): 11 s on 16 vCPUs (Intel Xeon).", "melt, quench and vibrations of the glass with PET-MAD, 6 runs (113 atoms): 2,093 to 2,197 s each on 4 vCPUs (AMD EPYC).", "r²SCAN relaxation of the glass in our DFT code, 6 runs (113 atoms): 228 to 357 s each on 16 vCPUs (AMD EPYC, Intel Xeon).", "levels of the glass in our DFT code, once with HSE06 and twice with dielectric-dependent PBE0, 6 runs (113 atoms): 229 to 503 s each on 16 vCPUs (AMD EPYC, Intel Xeon).", "melt and quench of the insulator on the channel with PET-MAD, 10 runs (296 atoms): 803 to 2,143 s each on 16 vCPUs (AMD EPYC, Intel Xeon).", "r²SCAN relaxation of the stack in our DFT code, 10 runs (386 atoms): 440 to 1,525 s each on 16 vCPUs (AMD EPYC, Intel Xeon)."]}